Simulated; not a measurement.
{"property": "formation energy and charge levels of a defect in a 2D semiconductor or insulator", "host": "monolayer InSe (GaSe type)", "formula": "InSe", "defect": "Al on a site of In beside a vacancy on a site of Se", "symbol": "Al_In–v_Se", "series": ["Atoms on a site of In, beside a vacancy on a site of Se, in monolayer InSe, with what is put in changing", "Monolayers with Al on the site of a cation beside a vacancy on the site of an anion, with the host changing"], "method": "Plane-wave PAW DFT in our DFT code, on a free-standing monolayer that repeats only in its plane, with no symmetry and no vibrations. r²SCAN+rVV10 made 71 rough relaxations in a cell of 36 sites at one k-point, from different sites, remade bonds, random moves and net spins, and from the lowest neutral shapes among 120 relaxations in a learned potential. The search had no starts from the learned potential PET-MAD. In 3,051 other cases its starts gave a neutral form over 0.1 eV (4% of a typical gap) below the other first starts' in 1.0%, and such a form of another defect in 2.4%. That test covered only neutral states. r²SCAN+rVV10 relaxed the lowest few at each charge in the main cell of 144 sites at Γ, and HSE06, which has no dispersion here, relaxed the lowest few of those, and each charge's shape at the next. r²SCAN+rVV10 also tried HSE06's lowest. rev-vdW-DF2 relaxed only r²SCAN+rVV10's lowest, or failing that HSE06's. Each of these three functionals has its own lattice, which is held. Forces were brought under 0.025 eV/Å. The charges from −2 to +2 were tried. The screened hybrid is a single point on HSE06's structure. It is r²SCAN with a share of exact exchange that follows the sheet's calculated screening, from 14% at short range to 100% at long range. Spin–orbit coupling is only in the values that name it, which are single points with any moment along the normal. Each listed charge's lowest state in the main cell was tested by our DFT code's search for lower electronic states. A charged cell is corrected to a lone defect by our own form of the dielectric-slab correction (after Komsa and others, Phys. Rev. X 4, 031044), with r²SCAN+rVV10's static polarisabilities and the far atoms' potentials.", "lab_check_and_known_error": "This kind missed its lab check for levels, sites and ionisation energies, and passed it for the type of doping. The levels were measured by tunnelling in Mo and W dichalcogenides on substrates, while these sheets are free, and are themselves uncertain by 0.1 to 0.35 eV. With spin–orbit shifts added, HSE06's one-electron levels missed 21 measured depths by 0.30 eV on average (14% of the gap, against a mark of 10%), mostly by being shallower, and ordered 87% of clearly different pairs rightly. Its charge transition levels missed 12 by 0.29 eV (15%), the screened hybrid's by 0.27 (14%), and both ordered only 55% rightly. HSE06 had the measured type of doping in 24 of 26 cases, and the site, shape or spin in 10 of 14, some of them measured on thicker crystals, and two hosts' ionisation energies missed by 3% on average. Before doubtful measurements were set aside those were 25 of 29, 10 of 15 and, for three hosts, 6%. No formation energy was checked against a measurement. In r²SCAN+rVV10, and mostly in Mo and W dichalcogenides, a cell about twice as large moved formation energies and levels by 0.02 eV on average (under 1% of the mean energy or gap), though a shallow carrier's can move by 0.2. In that functional VASP repeated 49 formation energies to 0.02 eV on average (0.7% of their mean size), and 99 levels to under 0.01 eV (0.3% of the gap). In 59 cases from across this kind, a search with three times the starts found an HSE06 state that was over 0.1 eV lower (4% of a typical gap) at 10 of 195 charges, by up to 0.85 eV, though at none in a Mo or W dichalcogenide.", "definitions": "A defect counts as named while its guests stay near their sites and no other atom leaves its own by most of a bond. Other defects of the same atoms, such as swaps, weren't searched in full. Charge transition levels are thermodynamic, between the lowest shapes and spins found at each charge, and include the weakly screened energy of charging a sheet in vacuum. Of the band gaps, only the screened hybrid's and G₀W₀'s have that energy too, so a level just beyond another method's edge (a negative depth) can be inside a free sheet's gap. The screened hybrid's depths can be a few tenths of an eV too large, as its gap is mostly wider than G₀W₀'s and lacks spin–orbit coupling. A substrate or a dielectric would narrow the gap, and make donors and acceptors shallower. A carrier spreads over the cell if its mean weight on the outer half of the atoms is over 60% of that on all. A charge that is only such a carrier isn't counted, and a method that doesn't hold a charge has no value for its levels. A defect that is positive at mid-gap acts as a donor, and one that is negative as an acceptor, while a neutral one may still be a deep trap. There two charges are given where a level lies within 0.1 eV, and a neutral defect's spread carrier counts as given up. The screening length is 2π times the in-plane polarisability. One-electron levels are Kohn–Sham eigenvalues above that method's valence band, aligned by the far atoms with no charge correction. They're among the ten bands on either side of the last filled one, less those that spread over the cell. Without spin or spin–orbit coupling each holds two electrons. HSE06's solid reservoirs have r²SCAN+rVV10's cells, which are scaled to its own minimum unless they hold layers, chains or molecules. In a limit that is rich in one of the host's elements, the monolayer sets the other's, and no further compound is considered. A method in which the monolayer is unstable against its elements has no such limits. Heights count from the bent sheet, and nearest atoms are in Å from the defect's middle, with z along the normal. Moments are Hirshfeld's. A small v is a vacancy.", "notes": ["In HSE06 the charge -1 is stable over less than 0.15 eV, which is within the method's error."], "host_values": {"lattice_constants_Å": {"HSE06": [4.039], "r²SCAN+rVV10": [4.007], "rev-vdW-DF2": [4.049]}, "bonds_in_HSE06_Å": {"In–Se": [2.65], "In–In": [2.8]}, "band_gap_eV": {"HSE06": 2.27, "screened hybrid": 3.18, "r²SCAN+rVV10": 2.07, "rev-vdW-DF2": 1.46, "r²SCAN+rVV10 with spin–orbit coupling": 2.05, "G₀W₀ from r²SCAN, on HSE06's structure": 3.02}, "valence_band_from_the_vacuum_eV": {"HSE06": -6.43, "screened hybrid": -6.95, "r²SCAN+rVV10": -6.27, "rev-vdW-DF2": -6.16, "r²SCAN+rVV10 with spin–orbit coupling": -6.24}, "static_screening_length_in_r²SCAN+rVV10_Å": 40.1, "carriers_trapped_by_the_perfect_sheet": {"about": "In the same cells and methods, the sheet with no defect was searched for a pair of holes or of electrons that traps itself, from joined atoms and broken bonds, and in HSE06 for a single carrier, from a few distortions. A positive depth means that they are lower trapped than in the band, and a negative one that the state is metastable. No barrier to trapping was calculated, and none of this was checked against a measurement.", "states": [{"carriers": "a hole", "structure_in_HSE06": "No bond is made or broken. The largest moment is 0.09 μB, on Se.", "transition": "(+1/0)", "above_the_valence_band_eV": {"HSE06": -0.24, "screened hybrid": 0.2}}, {"carriers": "two holes", "structure_in_HSE06": "One In lies 1.09 Å outwards from a site of In, with 3 Se at 2.52 Å. One In lies 1.09 Å outwards from a site of In, with 3 Se at 2.52 Å. Those two sites are 2.80 Å apart, one above the other.", "transition": "(+2/0)", "above_the_valence_band_eV": {"HSE06": -0.41, "screened hybrid": -0.05, "r²SCAN+rVV10": -0.74}}]}, "formation_energy_eV_per_formula_unit": {"HSE06": -1.29, "r²SCAN+rVV10": -1.2, "rev-vdW-DF2": -0.89}}, "formation_energy_when_neutral_eV": {"from fcc Al, solid In (I4/mmm) and solid Se (P3_121)": {"HSE06": 2.53, "r²SCAN+rVV10": 2.5, "rev-vdW-DF2": 1.93}, "on the two limits": "They are lower bounds, since a guest's own compounds with the host's elements may form first, which can raise them by several eV.", "In-rich, with Al from fcc Al": {"HSE06": 1.24, "r²SCAN+rVV10": 1.3, "rev-vdW-DF2": 1.04}, "Se-rich, with Al from fcc Al": {"HSE06": 1.24, "r²SCAN+rVV10": 1.3, "rev-vdW-DF2": 1.04}}, "energy_to_part_it_into_its_two_neutral_defects_eV": {"HSE06": -0.47, "r²SCAN+rVV10": -0.49, "rev-vdW-DF2": -0.47}, "charge_with_the_Fermi_level_at_mid_gap": {"HSE06": "0", "screened hybrid": "0", "r²SCAN+rVV10": "0", "rev-vdW-DF2": "0"}, "charges_stable_within_the_gap": {"HSE06": [2, 1, 0, -1], "screened hybrid": [2, 1, 0, -1]}, "charge_transition_levels": [{"transition": "(+2/+1)", "from_the_vacuum_eV": {"HSE06": -6.23, "screened hybrid": -6.36, "r²SCAN+rVV10": -6.45, "rev-vdW-DF2": -6.44, "r²SCAN+rVV10 with spin–orbit coupling": -6.44}, "above_the_valence_band_eV": {"HSE06": 0.2, "screened hybrid": 0.58, "r²SCAN+rVV10": -0.18, "rev-vdW-DF2": -0.28, "r²SCAN+rVV10 with spin–orbit coupling": -0.2}, "below_the_conduction_band_eV": {"HSE06": 2.06, "screened hybrid": 2.6, "r²SCAN+rVV10": 2.25, "rev-vdW-DF2": 1.74, "r²SCAN+rVV10 with spin–orbit coupling": 2.25}}, {"transition": "(+1/0)", "from_the_vacuum_eV": {"HSE06": -5.96, "screened hybrid": -6.02, "r²SCAN+rVV10": -6.06, "rev-vdW-DF2": -6.05, "r²SCAN+rVV10 with spin–orbit coupling": -6.05}, "above_the_valence_band_eV": {"HSE06": 0.48, "screened hybrid": 0.93, "r²SCAN+rVV10": 0.21, "rev-vdW-DF2": 0.11, "r²SCAN+rVV10 with spin–orbit coupling": 0.19}, "below_the_conduction_band_eV": {"HSE06": 1.79, "screened hybrid": 2.25, "r²SCAN+rVV10": 1.86, "rev-vdW-DF2": 1.35, "r²SCAN+rVV10 with spin–orbit coupling": 1.86}}, {"transition": "(0/-1)", "from_the_vacuum_eV": {"HSE06": -4.24, "screened hybrid": -4.34, "r²SCAN+rVV10": -4.3, "rev-vdW-DF2": -4.4, "r²SCAN+rVV10 with spin–orbit coupling": -4.3}, "above_the_valence_band_eV": {"HSE06": 2.19, "screened hybrid": 2.61, "r²SCAN+rVV10": 1.97, "rev-vdW-DF2": 1.76, "r²SCAN+rVV10 with spin–orbit coupling": 1.94}, "below_the_conduction_band_eV": {"HSE06": 0.08, "screened hybrid": 0.57, "r²SCAN+rVV10": 0.1, "rev-vdW-DF2": -0.3, "r²SCAN+rVV10 with spin–orbit coupling": 0.1}}, {"transition": "(-1/-2)", "from_the_vacuum_eV": {"HSE06": -3.61, "screened hybrid": -3.65, "r²SCAN+rVV10": -3.57, "rev-vdW-DF2": -3.78, "r²SCAN+rVV10 with spin–orbit coupling": -3.57}, "above_the_valence_band_eV": {"HSE06": 2.82, "screened hybrid": 3.3, "r²SCAN+rVV10": 2.7, "rev-vdW-DF2": 2.38, "r²SCAN+rVV10 with spin–orbit coupling": 2.67}, "below_the_conduction_band_eV": {"HSE06": -0.56, "screened hybrid": -0.12, "r²SCAN+rVV10": -0.63, "rev-vdW-DF2": -0.92, "r²SCAN+rVV10 with spin–orbit coupling": -0.62}}], "agreement_of_the_methods": "HSE06, r²SCAN+rVV10 and rev-vdW-DF2 agree on the sign of the formation energy from the elements, and span 0.60 eV, or 24% of the largest. HSE06, screened hybrid, r²SCAN+rVV10 and rev-vdW-DF2 agree on its charge at mid-gap. From the vacuum, the 4 functionals' (+2/+1) levels span 0.22 eV, or 10% of HSE06's gap. From the vacuum, the 4 functionals' (+1/0) levels span 0.10 eV, or 4% of HSE06's gap. From the vacuum, the 4 functionals' (0/-1) levels span 0.16 eV, or 7% of HSE06's gap. From the vacuum, the 4 functionals' (-1/-2) levels span 0.21 eV, or 9% of HSE06's gap.", "states": [{"charge": 2, "method": "HSE06", "net_spin_μB": 0, "structure": "One Al lies 0.09 Å inwards and 0.66 Å sideways from a site of In, with 2 Se at 2.35 Å and 1 In at 2.69 Å. A site of Se is empty, and around it In–In is 4.93 Å, against 4.04 Å in the perfect sheet. The two sites are 2.64 Å apart.", "Bader_charges_e": ["Al +1.63"], "one_electron_levels_in_the_gap_eV": {"HSE06": ["1.65: empty, 60% on In, 25% on Se, 14% on Al"], "r²SCAN+rVV10 with spin–orbit coupling": ["1.20 (×2): empty", "1.91 (×2): empty", "2.00 (×4): empty"]}, "charge_correction_eV": 2.68, "nearest_atoms": ["Al 0.00 -1.49 1.24", "Se 1.91 -1.97 2.53", "Se -1.91 -1.97 2.53", "In 0.00 -0.96 -1.40", "In -2.46 2.93 1.15", "In 2.46 2.93 1.15", "In 2.01 -4.44 1.32", "In -2.01 -4.44 1.32", "Se 4.01 1.49 2.63", "Se -4.01 1.49 2.63", "Se -2.01 4.98 2.65", "Se 2.01 4.98 2.65", "In 4.03 -0.82 1.29", "In -4.03 -0.82 1.29"]}, {"charge": 1, "method": "HSE06", "net_spin_μB": 1, "structure": "One Al lies 0.10 Å inwards and 0.45 Å sideways from a site of In, with 2 Se at 2.36 Å and 1 In at 2.70 Å. A site of Se is empty, and around it In–In is 3.64 Å, against 4.04 Å in the perfect sheet. The two sites are 2.64 Å apart.", "largest_moments_μB": ["In 0.23", "In 0.23", "In 0.08", "In 0.08", "Al 0.05"], "Bader_charges_e": ["Al +1.57"], "one_electron_levels_in_the_gap_eV": {"HSE06": ["0.48: up, filled, 61% on In, 34% on Se, 5% on Al", "2.22: up, empty, 35% on Al, 35% on In, 30% on Se", "1.24: down, empty, 62% on In, 31% on Se, 7% on Al"], "r²SCAN+rVV10 with spin–orbit coupling": ["0.28: filled", "0.78: empty", "1.85: empty", "1.96: empty", "2.01: empty"]}, "charge_correction_eV": 0.68, "nearest_atoms": ["Al 0.00 -1.39 1.20", "Se 1.88 -2.05 2.48", "Se -1.88 -2.05 2.48", "In 1.82 2.59 1.25", "In -1.82 2.59 1.25", "In 0.00 -0.97 -1.46", "In 2.00 -4.51 1.31", "In -2.00 -4.51 1.31", "Se 3.84 1.41 2.54", "Se -3.84 1.41 2.54", "Se 1.97 4.85 2.60", "Se -1.97 4.85 2.60", "In -4.00 -0.90 1.28", "In 4.00 -0.90 1.28"]}, {"charge": 0, "method": "HSE06", "net_spin_μB": 0, "structure": "One Al lies 0.08 Å inwards and 0.17 Å sideways from a site of In, with 2 Se at 2.39 Å and 1 In at 2.70 Å. A site of Se is empty, and around it In–In is 3.12 Å, against 4.04 Å in the perfect sheet. The two sites are 2.64 Å apart. Of the host's atoms, these have drawn together: In–In from 4.04 to 3.12 Å.", "Bader_charges_e": ["Al +1.51"], "one_electron_levels_in_the_gap_eV": {"HSE06": ["0.50: filled, 55% on In, 40% on Se, 5% on Al", "2.25: empty, 40% on In, 35% on Se, 25% on Al"], "r²SCAN+rVV10 with spin–orbit coupling": ["0.36 (×2): filled", "1.93 (×2): empty"]}, "nearest_atoms": ["Al 0.00 -1.25 1.23", "In 1.56 2.26 1.33", "In -1.56 2.26 1.33", "Se 1.85 -2.13 2.45", "Se -1.85 -2.13 2.46", "In 0.00 -1.00 -1.46", "Se -3.78 1.27 2.54", "Se 3.79 1.27 2.54", "In -1.98 -4.59 1.32", "In 1.98 -4.59 1.32", "Se -1.94 4.64 2.56", "Se 1.95 4.64 2.56", "In 4.00 -1.02 1.28", "In -4.00 -1.02 1.28"]}, {"charge": -1, "method": "HSE06", "net_spin_μB": 1, "structure": "One Al lies 0.29 Å sideways from a site of In, with 2 Se at 2.44 and 2.49 Å and 2 In at 2.73 and 2.98 Å. A site of Se is empty, and around it In–In is 3.11 Å, against 4.04 Å in the perfect sheet. The two sites are 2.65 Å apart. Of the host's atoms, these have drawn together: In–In from 4.04 to 3.11 Å.", "largest_moments_μB": ["In 0.21", "Al 0.15", "In 0.12", "In 0.09"], "Bader_charges_e": ["Al +1.42"], "one_electron_levels_in_the_gap_eV": {"HSE06": ["0.08: up, filled, 66% on Se, 34% on In", "0.14: up, filled, 65% on Se, 33% on In", "0.49: up, filled, 47% on In, 46% on Se, 6% on Al", "1.50: up, filled, 52% on In, 34% on Se, 14% on Al", "0.10: down, filled, 66% on Se, 34% on In", "0.18: down, filled, 64% on Se, 33% on In", "0.61: down, filled, 50% on In, 42% on Se, 8% on Al", "2.22: down, empty, 53% on In, 34% on Se, 13% on Al"], "r²SCAN+rVV10 with spin–orbit coupling": ["0.09 (×2): filled", "0.17 (×2): filled", "0.47: filled", "0.54: filled", "1.40: filled", "1.93: empty"]}, "charge_correction_eV": 0.67, "nearest_atoms": ["Al -0.12 -1.09 1.33", "In -1.24 1.67 1.38", "Se 1.85 -2.15 2.42", "Se -1.83 -2.38 2.49", "In 1.82 2.27 1.33", "In 0.09 -1.19 -1.38", "Se -1.76 4.30 2.53", "In -3.92 -1.22 1.33", "Se -3.71 1.06 2.59", "Se 3.98 1.16 2.55", "In 2.04 -4.62 1.33", "In 4.03 -1.14 1.28", "In -1.90 -4.75 1.30", "Se 2.17 4.60 2.62"], "next_states_found": [{"higher_by_eV": {"HSE06": 0.08}, "net_spin_μB": 1, "structure": "One Al lies on a site of In, with 2 Se at 2.45 Å and 1 In at 2.71 Å. A site of Se is empty, and around it In–In is 2.94 Å, against 4.04 Å in the perfect sheet. The two sites are 2.64 Å apart. Of the host's atoms, these have drawn together: In–In from 4.04 to 2.94 Å."}]}, {"charge": -2, "method": "HSE06", "net_spin_μB": 0, "structure": "One In lies 1.28 Å sideways from a site of In, with 1 Al at 2.74 Å, 2 In at 2.84 and 2.91 Å and 1 Se at 2.91 Å. From it, that site's other neighbours are 1 Se at 3.51 Å. One Al lies 0.30 Å sideways from a site of In, with 2 Se at 2.44 and 2.50 Å and 2 In at 2.74 Å. A site of Se is empty. The sheet bends by 0.2 Å across the cell.", "Bader_charges_e": ["In +0.18", "Al +1.48"], "one_electron_levels_in_the_gap_eV": {"HSE06": ["0.03: filled, 63% on Se, 35% on In", "0.06: filled, 64% on Se, 36% on In", "0.24: filled, 66% on Se, 34% on In", "0.32: filled, 63% on Se, 33% on In", "0.71: filled, 49% on In, 46% on Se, 6% on Al", "1.50: filled, 53% on In, 33% on Se, 13% on Al"], "r²SCAN+rVV10 with spin–orbit coupling": ["0.04 (×4): filled", "0.23 (×2): filled", "0.33 (×2): filled", "0.70 (×2): filled", "1.51 (×2): filled"]}, "charge_correction_eV": 2.7, "nearest_atoms": ["In -0.28 0.48 1.43", "Al 0.57 -2.13 1.33", "Se 2.60 -3.07 2.43", "In 2.44 1.51 1.51", "Se -1.13 -3.40 2.54", "Se -2.90 0.20 2.67", "Se -1.07 3.64 2.71", "In -0.96 1.27 -1.21", "In 0.87 -2.19 -1.38", "In -3.12 -2.07 1.40", "In -4.95 1.36 1.50", "Se 4.71 0.30 2.58", "In 4.72 -1.96 1.26", "In 2.78 -5.48 1.29", "In -3.02 4.84 1.55", "In -1.18 -5.68 1.26", "In 0.82 4.89 1.51"]}], "run_times": ["r²SCAN+rVV10 single point in our DFT code (36 atoms): 12 s on 4 vCPUs (AMD EPYC).", "r²SCAN+rVV10 rough relaxations of the search, up to eight in turn, in our DFT code, 16 runs (35 atoms): 41 to 788 s each on 4 vCPUs (AMD EPYC 9755).", "relaxations with a learned potential, and not DFT (35 atoms): 4 s on one shared H100.", "r²SCAN+rVV10 single point in our DFT code, 7 runs (143 to 144 atoms): 79 to 344 s each on 16 vCPUs (AMD EPYC, AMD EPYC 9755).", "r²SCAN+rVV10 relaxation in our DFT code, 11 runs (143 atoms): 242 to 611 s each on 16 vCPUs (AMD EPYC 9755, Intel Xeon 6975P-C).", "HSE06 single point in our DFT code (144 atoms): 15 s on one H200.", "HSE06 relaxation in our DFT code, 16 runs (143 atoms): 17 to 47 s each on one H100.", "HSE06 search for a lower electronic state in our DFT code, 6 runs (143 atoms): 47 to 66 s each on one H100.", "r²SCAN+rVV10 search for a lower electronic state in our DFT code, 4 runs (143 atoms): 450 to 903 s each on 16 vCPUs (AMD EPYC 9755).", "screened hybrid single point in our DFT code (144 atoms): 53 s on one H200.", "screened hybrid single point with a search for a lower electronic state in our DFT code, 5 runs (143 atoms): 72 to 172 s each on one H100.", "rev-vdW-DF2 single point in our DFT code (144 atoms): 48 s on 16 vCPUs (AMD EPYC).", "rev-vdW-DF2 relaxation with a search for a lower electronic state in our DFT code, 5 runs (143 atoms): 228 to 589 s each on 16 vCPUs (AMD EPYC 9755, Intel Xeon 6975P-C).", "r²SCAN+rVV10 spin–orbit single point in our DFT code (144 atoms): 18 s on one H200.", "r²SCAN+rVV10 spin–orbit single point with a search for a lower electronic state in our DFT code, 5 runs (143 atoms): 18 to 58 s each on one H100.", "r²SCAN+rVV10 search for a lower electronic state in our DFT code, in which at least one calculation stopped for want of memory (143 atoms): 360 s on 16 vCPUs (AMD EPYC 9755).", "r²SCAN+rVV10 search for a lower electronic state in our DFT code (143 atoms): 17 s on one H100."]}